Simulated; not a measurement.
{"formula": "Cu2InAlSe4", "space_group": "I-4", "property": "point defect", "of": {"defect": "Pr on In's site"}, "method": {"name": "HSE06 supercell at one k-point, with the atoms held where r²SCAN left them after a search in PBEsol, and corrected for its size, with the 4f electrons of Pr held in the core, as many as Pr³⁺ has", "program": "VASP 6.6.1, with our DFT code for the band gap and the permittivities, and pydefect 0.10.1 for the correction", "known_error": "This sort of defect wasn't checked systematically, but donors' levels deeper than 0.1 eV were 0.3 eV from measured ones on average, and anion vacancies' 0.5 eV; any level at which the 4f shell of Pr gains or loses an electron is missing, and so is any charge that needs one."}, "notes": ["Charges from +2 to −2 were calculated, in a supercell of 48 atoms whose images lie 10.7 Å apart. There, at one mean-value k-point, away from Γ, VASP relaxed 16 defect structures with PBEsol, and then, with r²SCAN, the best at each charge that the defect held. A relaxation stops, often at its first step in the second functional, once it is predicted to gain under 4 meV more in the first or 8 meV in the second, and that gain is counted. One that runs out of steps may have up to 50 meV left. The size correction (after Kumagai and Oba) uses a static permittivity of 10.8 to 11.3 by axis.", "VASP then ran HSE06 on one of the defect's structures and on the perfect cell, with the atoms held. Those are the states that were stable in r²SCAN or might become so, and the hybrid hasn't tested any other charge. The valence-band top is the perfect cell's highest level, moved by r²SCAN's step from its k-point to the true top, and the gap of 1.5 eV is HSE06's by our DFT code.", "The 4f electrons of Pr are held in the core, so any band edge, level or trapping that they would bring is left out.", "An electron that might trap itself beside it wasn't sought. Only the nearest neighbours are listed, so longer bonds may be left out.", "The remaining notes are on the crystal's structure and ground state.", "r²SCAN puts Cu's and Ag's filled d levels too high, so such a compound's gap is typically 0.6 to 1.1 eV too narrow, and can close."], "structure": {"cell": {"a": 5.697, "c": 11.364}, "sites": [["Cu", "2a", 0, 0, 0], ["Cu", "2c", 0, 0.5, 0.25], ["In", "2b", 0, 0, 0.5], ["Al", "2d", 0, 0.5, 0.75], ["Se", "8g", 0.2337, 0.2368, 0.8681]], "relaxed_in": "r²SCAN", "starting_structure": "a calculated one from the Materials Project"}, "values": {"host_band_gap_eV": 1.47, "stable_charges": [0], "transition_levels": []}, "ground_state": {"method": "r²SCAN", "program": "our DFT code", "energy_above_hull_meV_per_atom": 4, "magnetic_order": "none"}, "notes_on_the_results": {"notes": ["The defect is neutral at every Fermi level, with no level found in the gap. No positive state was found to be stable in the gap. No negative state was found to be stable in the gap.", "Counting from the valence-band top, the study from r²SCAN's energies, in the same gap, has no level in the gap.", "At a charge of 0, it has 4 Se at 2.82 Å, where In had 4 Se at 2.61 Å."]}, "run_times": {"this_property": ["Our DFT code, r²SCAN single point (8 atoms, 4×4×4 k-mesh): 9 s on 4 vCPUs (Intel Xeon Platinum 8488C).", "Our DFT code, HSE06 single point (8 atoms, 75 k-points): 30 s on 16 vCPUs (Intel Xeon).", "Our DFT code, r²SCAN single point with band energies (8 atoms, 5×5×5 k-mesh, bands at 4 k-points): 11 s on 4 vCPUs (Intel Xeon 6975P-C).", "Our DFT code, r²SCAN DFPT Γ-point phonons, permittivity and Born charges with their ground state (8 atoms, 200 k-points, further k-points of its own for the field's response): 2.2 min on 16 vCPUs (AMD EPYC).", "pydefect, finite-size charge corrections, 13 runs: 1 to 2 s each on 4 vCPUs (AMD EPYC), summing to 23 s.", "Its runs, timed or not, include those on the perfect crystal, and the semilocal search for the defect's structures."]}}